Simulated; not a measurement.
{"formula": "CoPuO4", "space_group": "Cmmm", "property": "band gap", "method": {"name": "HSE06, without phonons or spin–orbit coupling", "program": "dft", "known_error": "In our tests HSE06 left no gap in two magnets that are measured to have one of about 1 eV or more."}, "notes": ["The calculation keeps the crystal's symmetry, so it could miss a gap that needs orbitals or charges to order, or atoms to pair.", "The remaining notes are on the crystal's structure and ground state.", "A partly filled 5f shell has several states in r²SCAN, and a calculation can end in one that is up to 0.1 eV per atom above the lowest, with another gap and another ranking of the magnetic orders.", "r²SCAN puts the filled 5f levels of plutonium too high and the empty ones too low, which can close a gap.", "r²SCAN+U can choose the wrong magnetic order, or give one to a crystal that really has none."], "caution": "Some of these results are doubtful; see the notes after them.", "values": {"band_gap_eV": 0.0, "sizes_of_the_largest_moments_within_atomic_spheres_μB": {"Co": 3.01, "Pu": 2.46, "O": 0.26}}, "structure": {"cell": {"a": 6.461, "b": 6.522, "c": 3.455}, "sites": [["Co", "2a", 0, 0, 0], ["Pu", "2c", 0.5, 0, 0.5], ["O", "4h", 0.2041, 0, 0.5], ["O", "4i", 0, 0.3005, 0]], "relaxed_in": "r²SCAN+U (U = 2.3 eV on Co)", "starting_structure": "a calculated one from the Alexandria database"}, "ground_state": {"method": "r²SCAN+U", "program": "dft", "energy_above_hull_meV_per_atom": 72, "band_gap_eV": 0.0, "band_gap_with_spin_orbit_eV": 0.0, "magnetic_order": "antiferromagnetic"}, "notes_on_the_results": {"notes": ["HSE06's state is the lower of two that were found with the d or f orbitals filled differently, by 7 meV per atom.", "HSE06's run for the gap ends with other moments than the ground state's: the net moment per formula unit goes from 0.00 to 0.31 μB.", "The remaining notes are on the crystal's structure and ground state.", "The ground state's moments on plutonium are the spins alone, without the orbital moments that spin–orbit coupling brings. The real moments on plutonium, and their order, may be quite different, or they may vanish.", "The crystal comes out as a metal with its U, which suits insulators: a U favours moments, and an order of charges or orbitals that would open a gap can be missed.", "Spin–orbit coupling takes the ground state's density of states at the Fermi level from 0.20 to 0.15 per eV per atom."]}, "run_times": {"this_property": ["HSE06 single point with band energies, 2 runs (12 atoms, 108 k-points, bands at 10 k-points, spin-polarised): 3.1 to 7.8 min each on 16 vCPUs.", "PBEsol+U single point, 2 runs (12 atoms, 45 k-points, spin-polarised): 17 to 21 s each on 4 vCPUs (Intel Xeon).", "PBEsol+U search for the lowest filling of the orbitals (12 atoms, 45 k-points, spin-polarised, light settings): 3.9 min on 4 vCPUs (Intel Xeon).", "Together these used 3.2 vCPU-hours."]}}